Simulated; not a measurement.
{"material": "amorphous SiO₂/largely crystalline HfO₂ with an oxide layer of 50% W and 50% Zr, at 10.9×10¹⁴ cations/cm²", "family": "thinner and thicker dipole layers between amorphous silica and largely crystalline hafnia", "design": {"dopant": "Zr", "codopant": "W", "share": 50, "cations": 12}, "added_cations_1e14_per_cm2": {"W": 5.44, "Zr": 5.44}, "method": "Learned potentials made this structure. NEP89 quenched the two films, and PET-MAD relaxed them, and then, with every mass set to 25 u, melted the middle of the stack at 5000 K, held it at 3200 K for 4.5 ps, cooled it to 1400 K in 9 ps and then to 100 K, and relaxed it. r²SCAN at 500 eV (PAW, Γ point, dipole correction) then relaxed it for up to 12 steps, towards 0.12 eV/Å. Atoms tagged 0 stayed where the potentials put them, and those tagged 2 moved as one body. The undoped stacks' and crystalline oxides' values were calculated beforehand in the DFT code, with the same PAW files. A threshold shift is the vacuum step of a blank, which is the same stack with a layer of HfO₂, less this stack's. The blank's layer has as many cations as this one. What HSE06 adds to the blank is taken from a blank with eight. No cell was tested for whether bonds still join the silica to the hafnia.", "check_against_measurements": "At this dose the method failed its check. With La, Al and Y, mean shifts from the blank were 0.37 V off, where predicting no shift gives 0.29, though the three came out in the measured order. From the stack with no layer, which wasn't the check's zero, they were 0.20 V off. The measured values were interpolated or scaled from other doses, and the other elements and quantities are unchecked at this one. No measured shift was compared for W. No measured shift was compared for Zr.", "limits": "There is no silicon channel, gate metal or fixed charge, and the layer was put at the interface by hand. The potentials have no explicit long-range electrostatics. PET-MAD's energies favour large dipoles more than r²SCAN's do, so it probably exaggerates differences between layers. The slab's free faces can set its gap. The melt's height is fixed by an assumed volume for each oxide, which the added thickness mostly repeats.", "note": "This is one small glass. Its step scatters from glass to glass by 0.6 to 1.2 V, depending on the layer, so only the mean of many is a prediction. A state's shares are as the DFT code divides it among the atoms, and another division would give other shares.", "zero_of_the_shifts": "The blank only adds HfO₂ to HfO₂, which should shift nothing, yet its vacuum step lies 0.41 ± 0.05 V from that of the stack with no layer, for an unknown cause. So the zero of these shifts is unsure by about that much, and those from the blank were mostly more negative than the measured ones. This layer's mean shift is negative from the blank and positive from the stack with no layer, so the calculation doesn't show which way it moves a threshold.", "threshold_shift_of_all_cells_V": {"mean": -0.16, "standard_error": 0.068, "cells": 128, "mean_from_the_stack_with_no_layer": 0.25}, "r2SCAN": {"vacuum_step_hafnia_less_silica_eV": -1.565, "slab_gap_eV": 3.123, "highest_filled_state_shares": {"Si": 0.0, "O": 0.95, "Hf": 0.04, "Zr": 0.01, "W": 0.01}, "lowest_empty_state_shares": {"Si": 0.0, "O": 0.41, "Hf": 0.01, "Zr": 0.04, "W": 0.53}, "threshold_shift_V": -0.406, "largest_force_left_eV_per_angstrom": 0.091, "dopants": {"W": {"effective_coordination_number": 4.13, "oxygen_bond_angstrom": 1.805, "share_of_its_oxygens_on_Si": 0.08, "share_of_its_oxygens_on_Hf": 0.32}, "Zr": {"effective_coordination_number": 4.91, "oxygen_bond_angstrom": 2.066, "share_of_its_oxygens_on_Si": 0.07, "share_of_its_oxygens_on_Hf": 0.45}}, "Si_O_Si_bridges": 46, "oxygens_on_one_Si": 4, "O_O_bonds": 0}, "structure_from_the_learned_potentials": {"cell_angstrom": [10.5, 10.5, 32.0], "elements": "Si O Si O O Si Si O Si O O O O Si O Si O O O O Si O Si O O Si Si Si O O O O Si O O Si O O O Si O O O Si O Si O O O O O O O Si Si O O O O O O O Si Si Si O Si O O Si O O O Hf O O O Hf Hf O Hf O O O O O O O O O O Hf O O O Hf O O O Hf O O O O O Hf O O O Hf O Hf O Hf Hf O Hf O O O O O Hf Hf O Hf Hf O O O Hf O Hf Hf O O Hf O O O Hf O Hf Hf O O O O O Zr O O O O O O O O W O Zr O O O Zr O O O O O W O Zr O O O O O W O W Zr W Zr O W", "tags": "000011000110111111111010000111101010110101001101010011001110000000001100122111212212122122211111112122112221221221221211122211112212211221222111111111111111111111111111111111111111111111", "positions_angstrom": [[4.75, 7.036, 8.772], [2.42, 5.132, 6.026], [0.911, 1.338, 6.291], [9.968, 1.146, 5.522], [8.446, 0.742, 12.045], [7.341, 5.639, 9.422], [4.015, 5.354, 6.404], [6.361, 6.863, 8.982], [9.177, 10.267, 5.955], [10.028, 8.012, 9.772], [5.747, 0.726, 11.988], [8.077, 5.046, 8.125], [2.097, 3.79, 12.673], [4.344, 0.705, 11.153], [6.391, 4.663, 10.31], [0.684, 8.397, 12.755], [3.104, 4.483, 10.361], [8.582, 5.975, 10.404], [4.586, 0.689, 9.542], [2.04, 8.796, 9.628], [1.703, 4.672, 9.562], [4.184, 5.686, 8.013], [3.017, 8.459, 10.888], [8.884, 2.545, 8.237], [4.571, 6.675, 5.616], [6.017, 2.934, 6.379], [1.333, 4.062, 6.62], [7.112, 1.449, 11.499], [2.12, 7.9, 12.131], [5.586, 4.44, 17.658], [3.62, 9.823, 11.472], [9.097, 10.41, 7.595], [0.603, 3.427, 12.09], [2.568, 8.235, 5.635], [3.551, 2.077, 11.387], [8.727, 3.839, 7.264], [0.142, 9.719, 11.963], [7.055, 1.369, 9.87], [7.56, 3.459, 6.174], [9.212, 7.328, 10.987], [10.188, 4.301, 6.626], [7.117, 2.966, 12.116], [1.618, 2.688, 5.785], [0.97, 7.788, 8.988], [1.402, 6.238, 9.226], [9.992, 0.613, 11.536], [4.386, 8.223, 7.712], [0.467, 1.811, 11.963], [6.209, 0.022, 7.631], [9.845, 0.635, 9.949], [0.701, 8.116, 7.453], [10.209, 9.089, 5.434], [0.551, 4.077, 10.57], [3.4, 3.643, 11.72], [6.171, 10.5, 6.001], [0.667, 1.459, 7.891], [7.813, 7.978, 11.664], [4.774, 4.213, 12.382], [4.115, 7.421, 10.238], [5.818, 1.536, 5.539], [7.659, 10.104, 5.425], [1.819, 3.884, 8.141], [4.148, 8.184, 6.089], [5.887, 1.155, 8.74], [1.2, 8.951, 6.149], [4.926, 4.071, 5.986], [9.696, 1.158, 8.481], [5.078, 9.391, 5.5], [10.155, 7.176, 12.299], [6.325, 4.366, 11.901], [1.77, 10.483, 6.161], [5.759, 2.565, 7.95], [6.447, 6.267, 20.708], [4.197, 2.418, 26.151], [0.197, 9.422, 24.562], [10.412, 3.69, 18.905], [6.998, 0.297, 19.072], [5.551, 9.43, 22.464], [6.863, 7.668, 25.048], [0.335, 10.414, 16.939], [4.2, 5.917, 26.15], [3.054, 0.669, 26.573], [1.369, 0.686, 22.899], [5.496, 7.666, 26.52], [9.351, 4.214, 22.886], [0.199, 5.92, 24.562], [5.448, 9.421, 24.564], [0.989, 8.606, 18.724], [0.244, 4.168, 26.517], [7.973, 2.418, 24.759], [7.976, 5.918, 24.757], [2.381, 4.129, 21.089], [6.642, 7.631, 22.971], [5.933, 2.396, 20.522], [3.645, 5.572, 21.631], [5.349, 2.317, 22.452], [1.074, 2.48, 20.918], [4.287, 0.32, 21.755], [8.304, 4.168, 26.57], [5.454, 6.034, 22.357], [5.445, 2.419, 24.564], [3.055, 7.669, 26.572], [9.483, 9.459, 20.562], [9.391, 7.611, 22.329], [0.194, 2.417, 24.56], [9.449, 2.417, 26.147], [3.053, 4.169, 26.575], [7.391, 3.339, 18.799], [5.495, 4.167, 26.52], [9.452, 9.417, 26.151], [8.787, 2.73, 20.851], [9.448, 5.917, 26.148], [0.247, 0.669, 26.519], [8.19, 0.599, 20.627], [1.612, 4.168, 25.046], [2.725, 9.419, 24.76], [9.613, 9.25, 18.439], [5.448, 5.918, 24.563], [2.66, 1.075, 16.527], [6.601, 0.764, 22.91], [1.392, 4.198, 22.902], [8.306, 0.67, 26.575], [4.199, 9.418, 26.149], [6.862, 0.668, 25.049], [4.239, 7.959, 21.981], [0.096, 9.386, 22.364], [2.228, 9.772, 17.721], [6.157, 4.147, 22.827], [2.722, 2.419, 24.762], [2.726, 5.917, 24.76], [2.447, 0.855, 21.166], [5.495, 0.67, 26.522], [1.612, 0.668, 25.045], [10.409, 5.83, 22.477], [8.309, 7.846, 18.947], [7.974, 9.419, 24.766], [1.614, 7.668, 25.046], [1.397, 7.565, 22.859], [8.305, 7.666, 26.574], [0.246, 7.67, 26.518], [6.861, 4.168, 25.046], [9.375, 0.66, 22.407], [7.926, 7.591, 20.838], [10.28, 2.508, 22.519], [9.002, 5.544, 20.64], [0.547, 8.771, 14.298], [3.535, 6.978, 19.011], [3.714, 3.587, 19.448], [0.005, 2.774, 16.402], [9.308, 3.085, 14.865], [5.966, 7.993, 17.319], [4.402, 6.153, 16.215], [8.588, 5.39, 17.914], [5.394, 0.286, 15.673], [6.988, 9.385, 21.116], [7.457, 3.658, 15.42], [4.494, 3.154, 15.234], [3.363, 0.942, 13.851], [8.75, 6.309, 16.406], [2.839, 8.245, 16.467], [2.556, 7.438, 21.027], [8.18, 9.884, 16.835], [9.789, 5.325, 15.439], [9.536, 0.883, 19.002], [5.779, 4.631, 15.713], [1.205, 5.84, 20.816], [7.205, 6.412, 15.329], [9.286, 1.105, 14.58], [8.199, 8.58, 14.263], [4.201, 9.488, 18.168], [7.176, 7.433, 13.341], [9.674, 7.812, 16.629], [6.228, 10.049, 17.486], [1.77, 9.386, 21.128], [5.612, 8.06, 13.402], [5.102, 1.704, 17.863], [9.975, 3.86, 13.135], [6.928, 5.561, 12.849], [5.357, 3.078, 18.892], [3.453, 2.644, 21.968], [4.001, 1.386, 15.362], [9.579, 9.833, 15.281], [4.194, 7.504, 17.415], [0.477, 1.811, 18.029], [2.058, 0.846, 19.094], [8.822, 4.098, 19.573]]}, "structure_after_r2SCAN": {"cell_angstrom": [10.5, 10.5, 32.0], "elements": "Si O Si O O Si Si O Si O O O O Si O Si O O O O Si O Si O O Si Si Si O O O O Si O O Si O O O Si O O O Si O Si O O O O O O O Si Si O O O O O O O Si Si Si O Si O O Si O O O Hf O O O Hf Hf O Hf O O O O O O O O O O Hf O O O Hf O O O Hf O O O O O Hf O O O Hf O Hf O Hf Hf O Hf O O O O O Hf Hf O Hf Hf O O O Hf O Hf Hf O O Hf O O O Hf O Hf Hf O O O O O Zr O O O O O O O O W O Zr O O O Zr O O O O O W O Zr O O O O O W O W Zr W Zr O W", "tags": "000011000110111111111010000111101010110101001101010011001110000000001100122111212212122122211111112122112221221221221211122211112212211221222111111111111111111111111111111111111111111111", "positions_angstrom": [[4.75, 7.036, 8.772], [2.42, 5.132, 6.026], [0.911, 1.338, 6.291], [9.968, 1.146, 5.522], [8.496, 0.784, 12.052], [7.358, 5.653, 9.426], [4.015, 5.354, 6.404], [6.361, 6.863, 8.982], [9.177, 10.267, 5.955], [10.056, 8.016, 9.811], [5.827, 0.639, 11.935], [8.077, 5.046, 8.125], [2.14, 3.756, 12.656], [4.391, 0.675, 11.17], [6.426, 4.713, 10.365], [0.742, 8.361, 12.739], [3.122, 4.457, 10.34], [8.624, 5.968, 10.39], [4.599, 0.68, 9.55], [2.058, 8.804, 9.589], [1.719, 4.673, 9.556], [4.184, 5.686, 8.013], [3.031, 8.458, 10.846], [8.884, 2.545, 8.237], [4.571, 6.675, 5.616], [6.017, 2.934, 6.379], [1.333, 4.062, 6.62], [7.148, 1.445, 11.477], [2.131, 7.853, 12.053], [5.804, 4.416, 17.407], [3.627, 9.805, 11.46], [9.097, 10.41, 7.595], [0.656, 3.393, 12.066], [2.568, 8.235, 5.635], [3.63, 2.065, 11.411], [8.727, 3.839, 7.264], [0.139, 9.692, 12.0], [7.08, 1.383, 9.848], [7.56, 3.459, 6.174], [9.243, 7.305, 11.01], [10.188, 4.301, 6.626], [7.082, 2.95, 12.116], [1.618, 2.688, 5.785], [0.97, 7.788, 8.988], [1.413, 6.24, 9.227], [10.026, 0.596, 11.532], [4.386, 8.223, 7.712], [0.543, 1.778, 11.914], [6.209, 0.022, 7.631], [9.861, 0.607, 9.943], [0.701, 8.116, 7.453], [10.209, 9.089, 5.434], [0.569, 4.078, 10.569], [3.44, 3.63, 11.702], [6.171, 10.5, 6.001], [0.667, 1.459, 7.891], [7.854, 7.927, 11.715], [4.775, 4.248, 12.371], [4.125, 7.409, 10.233], [5.818, 1.536, 5.539], [7.659, 10.104, 5.425], [1.819, 3.884, 8.141], [4.148, 8.184, 6.089], [5.887, 1.155, 8.74], [1.2, 8.951, 6.149], [4.926, 4.071, 5.986], [9.696, 1.158, 8.481], [5.078, 9.391, 5.5], [10.181, 7.142, 12.332], [6.338, 4.381, 11.943], [1.77, 10.483, 6.161], [5.759, 2.565, 7.95], [6.786, 6.104, 20.56], [4.501, 2.334, 25.976], [0.501, 9.338, 24.388], [10.571, 3.604, 18.808], [7.263, 0.453, 19.077], [5.852, 9.328, 22.271], [7.167, 7.584, 24.873], [0.752, 10.291, 16.952], [4.504, 5.833, 25.975], [3.358, 0.585, 26.398], [1.699, 0.652, 22.745], [5.8, 7.583, 26.346], [9.685, 4.121, 22.739], [0.503, 5.836, 24.387], [5.751, 9.337, 24.389], [1.54, 8.439, 18.722], [0.548, 4.084, 26.342], [8.277, 2.334, 24.584], [8.279, 5.835, 24.582], [2.681, 4.072, 20.87], [6.928, 7.534, 22.79], [6.027, 2.602, 20.337], [3.951, 5.507, 21.367], [5.654, 2.249, 22.262], [1.363, 2.379, 20.654], [4.64, 0.296, 21.627], [8.607, 4.085, 26.395], [5.731, 5.935, 22.17], [5.748, 2.336, 24.389], [3.359, 7.585, 26.397], [9.858, 9.303, 20.522], [9.696, 7.505, 22.275], [0.498, 2.333, 24.385], [9.753, 2.333, 25.972], [3.357, 4.085, 26.4], [7.583, 3.355, 18.661], [5.799, 4.083, 26.345], [9.755, 9.333, 25.976], [9.004, 2.622, 20.748], [9.752, 5.833, 25.973], [0.551, 0.585, 26.345], [8.522, 0.436, 20.613], [1.916, 4.085, 24.872], [3.029, 9.335, 24.585], [10.092, 9.089, 18.441], [5.751, 5.834, 24.388], [3.157, 0.874, 16.364], [6.957, 0.694, 22.671], [1.701, 4.102, 22.697], [8.609, 0.586, 26.4], [4.503, 9.335, 25.974], [7.166, 0.584, 24.874], [4.56, 7.902, 21.684], [0.479, 9.267, 22.248], [2.672, 9.681, 17.593], [6.464, 4.076, 22.689], [3.026, 2.335, 24.587], [3.03, 5.833, 24.586], [2.802, 0.798, 21.045], [5.799, 0.586, 26.347], [1.916, 0.584, 24.87], [10.742, 5.75, 22.308], [8.714, 7.761, 18.906], [8.278, 9.335, 24.592], [1.918, 7.584, 24.871], [1.72, 7.472, 22.672], [8.609, 7.582, 26.399], [0.55, 7.586, 26.344], [7.165, 4.084, 24.871], [9.728, 0.572, 22.318], [8.255, 7.443, 20.77], [10.605, 2.433, 22.349], [9.324, 5.465, 20.562], [0.757, 8.701, 14.289], [3.995, 6.826, 18.772], [3.82, 3.521, 19.13], [0.493, 2.563, 16.433], [9.72, 3.02, 14.975], [6.43, 7.959, 17.224], [4.922, 6.176, 15.916], [8.889, 5.371, 17.88], [5.945, 0.156, 15.598], [7.303, 9.247, 20.937], [7.924, 3.688, 15.551], [5.023, 2.996, 15.062], [3.902, 0.763, 13.756], [9.215, 6.195, 16.365], [3.339, 8.23, 16.303], [2.858, 7.39, 20.687], [8.596, 9.803, 16.94], [10.341, 5.184, 15.52], [9.914, 0.7, 19.015], [6.184, 4.6, 15.43], [1.513, 5.79, 20.606], [7.715, 6.378, 15.238], [9.568, 1.067, 14.598], [8.426, 8.658, 14.272], [4.635, 9.385, 18.115], [7.388, 7.447, 13.472], [10.097, 7.715, 16.62], [6.612, 10.05, 17.516], [2.154, 9.335, 21.049], [5.843, 8.081, 13.65], [5.394, 1.661, 17.662], [10.061, 3.8, 13.155], [6.902, 5.482, 13.033], [5.529, 3.1, 18.642], [3.74, 2.606, 21.795], [4.529, 1.228, 15.264], [9.891, 9.819, 15.338], [4.685, 7.431, 17.221], [0.851, 1.742, 18.164], [2.498, 0.724, 18.983], [9.005, 4.014, 19.51]]}, "run_times": ["melt and quench of 2 cells with the learned potential PET-MAD, 64 runs (186 atoms): 4,592 to 6,851 s each on 4 vCPUs (AMD EPYC).", "r²SCAN relaxation, 128 runs (186 atoms): 148 to 1,033 s each on 16 vCPUs (AMD EPYC, Intel Xeon).", "HSE06 single point, 4 runs (186 atoms): 611 to 1,264 s each on 16 vCPUs (AMD EPYC, Intel Xeon)."]}